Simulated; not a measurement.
{"material": "amorphous SiO₂/largely crystalline HfO₂ with an oxide layer of 75% Zr and 25% Nd", "family": "dipole layers between amorphous silica and largely crystalline hafnia", "design": {"dopant": "Zr", "codopant": "Nd", "share": 25}, "added_cations_1e14_per_cm2": {"Nd": 1.81, "Zr": 5.44}, "method": "Learned potentials made this structure. NEP89 quenched the two films, and PET-MAD relaxed them, and then, with every mass set to 25 u, melted the middle of the stack at 5000 K, held it at 3200 K for 4.5 ps, cooled it to 1400 K in 9 ps and then to 100 K, and relaxed it. r²SCAN in our DFT code at 500 eV (PAW, Γ point, dipole correction) then relaxed it for up to 12 steps, towards 0.12 eV/Å. Atoms tagged 0 stayed where the potentials put them, and those tagged 2 moved as one body. The undoped stacks' and crystalline oxides' values were calculated beforehand in our DFT code, with the same PAW files. A threshold shift is the vacuum step of a blank, which is the same stack with a layer of HfO₂, less this stack's. The learned potential is poor for open 4f shells, so it melted La in place of Nd, and only the DFT relaxation tells the two apart. There Nd is trivalent, with its 4f electrons held in the core, so their levels are left out of the gap.", "check_against_measurements": "This method missed its check: for six elements, differences between mean shifts were 0.32 V off, where 0.25 was allowed and predicting no change gives 0.44. That supports a large change's direction, and not its size. The other quantities are unchecked. No measured shift was compared for Nd. No measured shift was compared for Zr.", "limits": "There is no silicon channel, gate metal or fixed charge, and the layer was put at the interface by hand. The potentials have no explicit long-range electrostatics. PET-MAD's energies favour large dipoles more than r²SCAN's do, so it probably exaggerates differences between layers. The slab's free faces can set its gap. The melt's height is fixed by an assumed volume for each oxide, which the added thickness mostly repeats.", "note": "This is one small glass. Its step scatters from glass to glass by 0.6 to 1.2 V, depending on the layer, so only the mean of many is a prediction. A state's shares are as our DFT code divides it among the atoms, and another division would give other shares.", "caution": "Some of these results are doubtful; see the notes after them.", "zero_of_the_shifts": "The blank only adds HfO₂ to HfO₂, which should shift nothing, yet its vacuum step lies 0.26 ± 0.05 V from that of the stack with no layer, for an unknown cause. So the zero of these shifts is unsure by about that much, and those from the blank were mostly more negative than the measured ones. This layer's mean shift is negative from the blank and positive from the stack with no layer, so the calculation doesn't show which way it moves a threshold.", "threshold_shift_of_all_cells_V": {"mean": -0.208, "standard_error": 0.073, "cells": 128, "mean_from_the_stack_with_no_layer": 0.056}, "r2SCAN": {"vacuum_step_hafnia_less_silica_eV": -0.75, "slab_gap_eV": 3.43, "highest_filled_state_shares": {"Si": 0.0, "O": 0.95, "Hf": 0.05, "Zr": 0.0, "Nd": 0.0}, "lowest_empty_state_shares": {"Si": 0.01, "O": 0.36, "Hf": 0.01, "Zr": 0.61, "Nd": 0.01}, "threshold_shift_V": -1.034, "largest_force_left_eV_per_angstrom": 0.083, "dopants": {"Nd": {"effective_coordination_number": 4.38, "oxygen_bond_angstrom": 2.33, "share_of_its_oxygens_on_Si": 0.4, "share_of_its_oxygens_on_Hf": 0.5}, "Zr": {"effective_coordination_number": 5.41, "oxygen_bond_angstrom": 2.068, "share_of_its_oxygens_on_Si": 0.31, "share_of_its_oxygens_on_Hf": 0.66}}, "Si_O_Si_bridges": 41, "oxygens_on_one_Si": 14, "O_O_bonds": 0}, "structure_from_the_learned_potentials": {"cell_angstrom": [10.5, 10.5, 29.0], "elements": "Si Si Si O O Si O Si O O O O O Si O Si O Si O O O Si O O Si O O O O O Si Si Si O Si Si O Si O O O O Si O Si O O O O O Si Si O O O Si Si O O O Si O O Si O O O O O O O O O O Hf O Hf Hf Hf O O Hf O O O O O O Hf Hf O Hf Hf O O Hf Hf O O Hf Hf Hf O O O Hf O Hf O Hf Hf O O O O O Hf O O Hf O O O O O O O O O O Hf O O O O O Hf O O Hf O O O Hf Zr O O O O O O O Zr O O Zr Zr O O Zr O Zr O Nd O O Nd", "tags": "01111111100001010101110111110010001100111110011111000000000100001001011121112222112112211221212212122121211122121112112211112121121122212122222111111111111111111111111", "positions_angstrom": [[6.223, 4.49, 6.385], [6.16, 4.399, 9.478], [8.435, 2.685, 10.517], [4.071, 3.456, 12.532], [7.45, 6.973, 15.187], [1.696, 5.859, 9.992], [1.066, 4.975, 8.841], [10.403, 4.656, 15.914], [0.191, 3.577, 14.701], [4.187, 0.811, 5.734], [7.568, 8.087, 5.836], [6.368, 3.982, 7.913], [7.666, 4.291, 5.637], [5.26, 7.126, 12.5], [9.73, 7.758, 7.317], [5.437, 0.461, 11.461], [4.166, 2.169, 7.929], [7.831, 6.323, 13.748], [9.373, 4.705, 7.572], [8.961, 2.35, 12.045], [4.258, 10.181, 12.265], [2.655, 9.983, 12.272], [4.89, 8.663, 6.19], [1.332, 1.572, 18.169], [8.559, 8.445, 12.015], [6.846, 5.82, 9.69], [6.642, 6.292, 12.674], [6.621, 10.194, 10.594], [3.679, 10.112, 8.028], [10.27, 10.38, 7.045], [7.417, 0.072, 9.208], [9.988, 9.17, 8.059], [6.169, 7.696, 6.645], [6.127, 0.39, 8.21], [6.623, 7.395, 9.861], [3.826, 4.649, 11.514], [9.416, 6.224, 5.288], [9.2, 7.764, 5.782], [9.687, 3.524, 9.953], [2.273, 4.816, 11.064], [2.295, 9.16, 10.949], [0.664, 7.041, 10.544], [1.659, 8.19, 9.862], [8.571, 9.499, 8.736], [10.389, 3.931, 8.584], [5.442, 7.76, 10.961], [8.384, 1.327, 9.639], [7.006, 3.374, 10.43], [2.709, 7.017, 9.357], [8.268, 4.788, 13.748], [9.216, 4.729, 5.941], [3.746, 9.859, 6.408], [6.428, 7.874, 8.269], [5.076, 3.48, 5.78], [2.205, 9.547, 5.867], [0.645, 10.102, 5.712], [0.906, 2.618, 6.042], [0.977, 9.071, 8.679], [0.717, 1.18, 5.24], [4.672, 4.468, 10.111], [3.995, 2.358, 6.308], [5.842, 6.102, 6.347], [2.51, 2.918, 5.916], [4.596, 0.791, 8.691], [4.552, 1.134, 10.255], [0.59, 2.769, 7.662], [10.373, 3.712, 5.365], [5.103, 7.907, 13.915], [10.183, 8.895, 5.016], [9.822, 9.439, 11.701], [6.159, 1.308, 12.626], [4.078, 6.052, 12.314], [9.786, 4.601, 22.161], [8.901, 4.144, 16.433], [5.993, 8.434, 15.75], [9.528, 0.658, 18.283], [1.037, 0.466, 22.454], [6.286, 8.374, 23.551], [2.782, 3.128, 23.554], [6.286, 9.848, 22.162], [1.066, 4.184, 16.942], [9.908, 1.929, 19.872], [6.286, 1.876, 21.969], [4.641, 3.145, 20.07], [5.348, 10.34, 15.006], [4.534, 1.831, 23.926], [1.036, 1.836, 23.926], [4.512, 0.636, 20.283], [6.372, 2.091, 19.787], [9.786, 3.13, 23.554], [2.787, 9.851, 22.168], [9.69, 7.284, 19.816], [6.283, 3.126, 23.553], [7.722, 9.576, 15.854], [1.036, 7.084, 23.927], [9.789, 8.379, 23.555], [4.67, 9.922, 18.484], [2.786, 1.878, 21.968], [7.995, 7.854, 10.636], [4.536, 0.464, 22.453], [4.534, 5.712, 22.447], [7.976, 9.896, 18.586], [6.289, 7.124, 21.964], [6.357, 8.609, 17.949], [8.032, 1.831, 23.925], [3.07, 9.962, 15.39], [9.85, 5.757, 18.433], [2.855, 1.867, 19.79], [8.037, 7.081, 23.92], [1.035, 5.717, 22.451], [6.274, 7.227, 19.779], [1.032, 4.278, 23.98], [6.282, 3.465, 18.212], [2.805, 3.606, 18.668], [7.159, 2.226, 14.977], [4.534, 4.272, 23.975], [1.221, 4.914, 18.863], [4.173, 8.826, 16.648], [9.792, 1.88, 21.97], [2.787, 8.376, 23.553], [4.643, 8.433, 19.944], [8.289, 3.176, 19.612], [1.066, 0.67, 20.369], [8.039, 0.686, 20.336], [8.034, 4.274, 23.976], [7.99, 8.471, 20.013], [9.788, 9.851, 22.167], [1.31, 9.649, 16.346], [7.568, 9.341, 12.935], [6.285, 4.598, 22.161], [2.7, 7.651, 19.902], [2.824, 6.213, 18.512], [4.537, 7.079, 23.92], [2.785, 7.128, 21.967], [9.797, 7.13, 21.968], [2.717, 9.418, 18.785], [8.035, 5.713, 22.449], [1.024, 6.172, 20.41], [2.783, 4.6, 22.165], [8.036, 0.462, 22.454], [4.538, 9.521, 23.978], [8.035, 9.523, 23.979], [1.038, 9.526, 23.984], [4.615, 4.606, 18.602], [0.812, 10.002, 18.348], [4.071, 3.828, 16.448], [10.472, 6.209, 15.567], [2.968, 1.45, 15.142], [6.383, 0.651, 18.366], [9.598, 8.591, 17.932], [0.78, 8.534, 19.863], [6.291, 5.958, 18.154], [2.521, 2.575, 16.792], [1.681, 0.807, 12.258], [9.409, 0.841, 14.122], [10.23, 0.716, 12.356], [8.832, 3.034, 14.284], [0.718, 3.406, 20.049], [4.728, 5.851, 20.283], [7.947, 4.708, 18.319], [3.748, 1.201, 17.847], [7.174, 0.301, 14.258], [2.329, 9.261, 13.693], [4.872, 2.782, 14.438], [7.97, 5.91, 20.21], [9.032, 7.282, 13.098], [9.83, 8.307, 15.565]]}, "structure_after_r2SCAN": {"cell_angstrom": [10.5, 10.5, 29.0], "elements": "Si Si Si O O Si O Si O O O O O Si O Si O Si O O O Si O O Si O O O O O Si Si Si O Si Si O Si O O O O Si O Si O O O O O Si Si O O O Si Si O O O Si O O Si O O O O O O O O O O Hf O Hf Hf Hf O O Hf O O O O O O Hf Hf O Hf Hf O O Hf Hf O O Hf Hf Hf O O O Hf O Hf O Hf Hf O O O O O Hf O O Hf O O O O O O O O O O Hf O O O O O Hf O O Hf O O O Hf Zr O O O O O O O Zr O O Zr Zr O O Zr O Zr O Nd O O Nd", "tags": "01111111100001010101110111110010001100111110011111000000000100001001011121112222112112211221212212122121211122121112112211112121121122212122222111111111111111111111111", "positions_angstrom": [[6.223, 4.49, 6.385], [6.215, 4.353, 9.484], [8.473, 2.612, 10.473], [4.127, 3.326, 12.458], [7.815, 6.486, 14.958], [1.787, 5.826, 9.941], [1.054, 4.981, 8.827], [10.994, 4.122, 15.528], [0.535, 3.213, 14.169], [4.187, 0.811, 5.734], [7.568, 8.087, 5.836], [6.368, 3.982, 7.913], [7.666, 4.291, 5.637], [5.375, 6.982, 12.415], [9.73, 7.758, 7.317], [5.567, 0.281, 11.439], [4.166, 2.169, 7.929], [8.095, 6.013, 13.44], [9.373, 4.705, 7.572], [9.061, 2.103, 11.912], [4.414, 10.007, 12.309], [2.807, 9.774, 12.106], [4.89, 8.663, 6.19], [1.847, 0.845, 17.847], [8.764, 8.281, 11.888], [6.915, 5.77, 9.643], [6.763, 6.158, 12.561], [6.72, 10.054, 10.53], [3.679, 10.112, 8.028], [10.27, 10.38, 7.045], [7.424, 0.064, 9.155], [9.988, 9.17, 8.059], [6.169, 7.696, 6.645], [6.127, 0.39, 8.21], [6.716, 7.343, 9.812], [3.88, 4.535, 11.475], [9.416, 6.224, 5.288], [9.2, 7.764, 5.782], [9.697, 3.511, 9.945], [2.341, 4.76, 10.998], [2.631, 9.132, 10.657], [0.856, 7.056, 10.551], [1.798, 8.149, 9.729], [8.571, 9.499, 8.736], [10.389, 3.931, 8.584], [5.552, 7.69, 10.926], [8.355, 1.356, 9.474], [7.051, 3.338, 10.46], [2.765, 6.933, 9.167], [8.498, 4.486, 13.287], [9.216, 4.729, 5.941], [3.746, 9.859, 6.408], [6.428, 7.874, 8.269], [5.076, 3.48, 5.78], [2.205, 9.547, 5.867], [0.645, 10.102, 5.712], [0.906, 2.618, 6.042], [0.977, 9.071, 8.679], [0.717, 1.18, 5.24], [4.72, 4.398, 10.068], [3.995, 2.358, 6.308], [5.842, 6.102, 6.347], [2.51, 2.918, 5.916], [4.596, 0.791, 8.691], [4.628, 1.008, 10.288], [0.59, 2.769, 7.662], [10.373, 3.712, 5.365], [5.145, 7.747, 13.836], [10.183, 8.895, 5.016], [9.992, 9.324, 11.593], [6.387, 1.043, 12.588], [4.179, 5.937, 12.239], [10.358, 3.807, 21.83], [9.434, 3.671, 16.048], [6.575, 7.959, 15.623], [10.107, -0.085, 17.938], [1.609, -0.328, 22.123], [6.858, 7.58, 23.22], [3.354, 2.334, 23.222], [6.858, 9.054, 21.831], [1.586, 3.443, 16.523], [10.492, 1.166, 19.544], [6.857, 1.082, 21.637], [5.205, 2.391, 19.737], [5.878, 9.881, 14.994], [5.106, 1.037, 23.595], [1.608, 1.042, 23.595], [5.073, -0.112, 19.992], [6.949, 1.348, 19.466], [10.357, 2.336, 23.222], [3.359, 9.057, 21.836], [10.264, 6.537, 19.492], [6.854, 2.333, 23.222], [8.324, 9.12, 15.705], [1.608, 6.29, 23.596], [10.361, 7.585, 23.224], [5.187, 9.21, 18.227], [3.358, 1.084, 21.637], [8.138, 7.746, 10.514], [5.107, -0.33, 22.122], [5.105, 4.919, 22.116], [8.556, 9.18, 18.229], [6.861, 6.331, 21.633], [6.894, 7.897, 17.646], [8.603, 1.038, 23.593], [3.746, 9.21, 14.897], [10.404, 5.018, 18.118], [3.41, 1.149, 19.502], [8.608, 6.287, 23.589], [1.607, 4.924, 22.119], [6.82, 6.472, 19.478], [1.604, 3.484, 23.649], [6.857, 2.735, 17.908], [3.337, 2.875, 18.375], [7.418, 1.953, 14.822], [5.106, 3.478, 23.643], [1.767, 4.172, 18.497], [4.684, 8.201, 16.394], [10.364, 1.086, 21.639], [3.358, 7.583, 23.222], [5.21, 7.681, 19.642], [8.871, 2.408, 19.261], [1.634, -0.099, 20.035], [8.616, -0.086, 19.993], [8.606, 3.48, 23.645], [8.563, 7.695, 19.63], [10.36, 9.057, 21.835], [1.95, 8.922, 16.019], [7.746, 9.054, 12.874], [6.857, 3.804, 21.83], [3.268, 6.863, 19.583], [3.364, 5.473, 18.147], [5.109, 6.285, 23.589], [3.356, 6.334, 21.635], [10.368, 6.336, 21.636], [3.272, 8.658, 18.529], [8.606, 4.919, 22.118], [1.612, 5.389, 20.073], [3.354, 3.806, 21.834], [8.607, -0.331, 22.122], [5.11, 8.727, 23.647], [8.606, 8.729, 23.648], [1.61, 8.732, 23.652], [5.165, 3.845, 18.257], [1.408, 9.239, 18.009], [4.583, 3.157, 16.22], [11.113, 5.693, 15.307], [3.534, 0.755, 14.857], [6.934, -0.08, 18.051], [10.202, 7.872, 17.556], [1.337, 7.758, 19.538], [6.84, 5.229, 17.844], [3.061, 1.792, 16.536], [1.914, 0.636, 12.125], [9.694, 0.64, 13.985], [10.471, 0.603, 12.215], [9.068, 2.821, 14.109], [1.267, 2.663, 19.7], [5.253, 5.11, 19.955], [8.493, 3.997, 18.042], [4.285, 0.507, 17.631], [7.603, -0.008, 14.284], [2.412, 8.844, 13.36], [5.156, 2.37, 14.135], [8.522, 5.129, 19.888], [9.281, 7.028, 12.854], [10.499, 7.786, 15.247]]}, "notes_on_the_results": {"known_limit": "Where our DFT code holds a lanthanide's 4f shell in the core, it uses pslibrary's PAW files with an added f projector. That projector was set by agreement with VASP, so a repeat in VASP isn't wholly independent. "}, "run_times": ["melt and quench of 2 cells with the learned potential PET-MAD, 64 runs (167 atoms): 2,151 to 5,577 s each on 4 vCPUs (AMD EPYC, Intel Xeon).", "r²SCAN relaxation in our DFT code, 128 runs (167 atoms): 138 to 775 s each on 16 vCPUs (AMD EPYC, Intel Xeon).", "HSE06 single point in our DFT code, 4 runs (167 atoms): 468 to 963 s each on 16 vCPUs (AMD EPYC, Intel Xeon)."]}